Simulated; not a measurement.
{"formula": "Cs13Nb2In6As10", "space_group": "P-1", "property": "relaxed structure and formation energy", "method": {"name": "r²SCAN+rVV10", "program": "dft", "known_error": "On compounds with a large volume per atom in our tests, it missed measured formation enthalpies by 0.06 eV per atom and volumes by 1.7% on average. Its competing phases and elements may have used any of our builds. Put on one zero, their energies agreed within 0.13 meV per atom in nine of ten, but about one magnetic run in fifty ended in another state."}, "notes": ["A learned potential took the relaxation's first steps, and DFT finished it. No distortion of lower symmetry was looked for, except any that an order of spins or orbitals brings, so the crystal may be unstable against one.", "The hull is built from a list of measured and predicted phases of these elements, in the same method. Most of those were relaxed by a learned potential and then loosely by DFT, which in a few left the potential's cell as it was.", "In our tests the cohesive energies of 22 transition metals missed by 0.4 eV per atom on average, and a compound carries its elements' errors in proportion.", "A label such as Cs1 counts that element's sites, in the structure's order.", "The formation energy is relative to bcc Cs, bcc Nb, fcc In and grey As.", "Our list of phases has no other structure of this formula, so none was compared.", "r²SCAN+rVV10 can choose the wrong magnetic order, or give one to a crystal that really has none."], "caution": "Some of these results are doubtful; see the notes after them.", "values": {"formation_energy_eV_per_atom": -0.634, "energy_above_hull_meV_per_atom": 14, "cohesive_energy_eV_per_atom": 2.9, "band_gap_eV": 0.28, "gap_is_direct": false, "least_direct_gap_eV": 0.51, "density_g_per_cm3": 4.83, "volume_Å3_per_atom": 37.14, "magnetic_order": "ferromagnetic", "kind_of_order_is_decided_in_this_method": false, "net_moment_μB_per_formula_unit": 1.0, "dimensions_of_bonding": 3, "is_polar": false, "nearest_neighbours_Å": {"Nb–As": 2.38, "In–As": 2.78, "Cs–As": 3.46, "Cs–In": 3.7}, "neighbours": {"Cs1": "6 As (2 at 3.56, 2 at 3.72 and 2 at 3.97 Å), 2 In at 3.72 Å, 2 Nb at 3.74 Å and 4 Cs (2 at 3.81 and 2 at 3.93 Å)", "Cs2": "5 As at 3.54 to 4.04 Å, 2 In at 3.73 and 3.84 Å and 5 Cs at 3.96 to 4.43 Å", "Cs3": "5 As at 3.55 to 4.17 Å, 2 Cs at 3.93 and 4.14 Å and 1 In at 4.15 Å", "Cs4": "5 As at 3.63 to 4.07 Å, 1 Nb at 3.94 Å, 3 In (1 at 3.95, 1 at 4.04 and 1 at 4.14 Å) and 4 Cs at 3.96 to 4.05 Å [1 more As at 4.82 Å]", "Cs5": "5 As at 3.46 to 4.23 Å, 3 In (1 at 3.74, 1 at 3.79 and 1 at 4.01 Å) and 2 Cs at 3.81 and 3.87 Å", "Cs6": "5 As at 3.70 to 4.20 Å, 2 In at 3.78 and 4.21 Å, 1 Nb at 3.81 Å and 3 Cs (1 at 3.87, 1 at 4.01 and 1 at 4.14 Å)", "Cs7": "3 In (1 at 3.70, 1 at 3.90 and 1 at 4.07 Å), 5 As at 3.78 to 4.00 Å and 5 Cs at 3.99 to 4.62 Å", "Nb": "4 As at 2.38 to 2.54 Å and 1 In at 3.29 Å [NbAs₄ tetrahedron]", "In1": "3 As (1 at 2.78, 1 at 2.80 and 1 at 2.84 Å), 1 In at 3.03 Å, 1 Nb at 3.29 Å and 2 Cs at 3.70 and 3.73 Å [2 more In at 3.58 to 3.59 Å]", "In2": "3 As (2 at 2.85 and 1 at 2.86 Å) [InAs₃ trigonal pyramid]", "In3": "3 As (1 at 2.85, 1 at 2.88 and 1 at 2.91 Å), 1 Nb at 3.42 Å, 2 In at 3.58 and 3.76 Å and 6 Cs at 3.79 to 4.21 Å", "As1": "1 Nb at 2.38 Å and 7 Cs at 3.46 to 4.07 Å [distorted AsNbCs₇ cube]", "As2 and As3": "1 Nb at 2.52 to 2.54 Å, 2 In at 2.78 to 2.88 Å and 6 Cs at 3.56 to 4.23 Å", "As4": "3 In (1 at 2.84, 1 at 2.85 and 1 at 2.91 Å) and 7 Cs at 3.63 to 4.00 Å", "As5": "1 Nb at 2.53 Å, 2 In at 2.85 and 2.86 Å and 7 Cs at 3.72 to 4.20 Å"}, "lowest_mixture_of_other_formulas": [{"formula": "Cs7NbIn3As5", "space_group": "P-1", "share_of_atoms": 0.516, "formation_energy_eV_per_atom": -0.639, "structure_is_from": "the Materials Project"}, {"formula": "Cs12NbIn6As9", "space_group": "P-1", "share_of_atoms": 0.452, "formation_energy_eV_per_atom": -0.647, "structure_is_from": "the Materials Project"}, {"formula": "NbAs", "space_group": "I4_1md", "share_of_atoms": 0.032, "formation_energy_eV_per_atom": -0.818, "structure_is_from": "the Materials Project"}], "energy_above_that_mixture_meV_per_atom": 14}, "measured": ["Measured at an unlisted temperature: a = 9.556 Å, b = 9.629 Å, c = 13.907 Å, α = 83.79°, β = 80.30° and γ = 64.98° (Gascoin and Sevov, Inorganic Chemistry, 2003; COD 4312691). The relaxed volume is 0.8% larger. In the measured cell, the relaxed fractional coordinates put every atom within 0.30 Å of its measured place. One In atom's nearest In in the measured crystal lies at 2.88 Å, and in the relaxed one those two lie 3.03 Å apart. Either the calculation or the measurement may be at fault, since published coordinates are often much less sure than the cell.", "Measured: density 4.874 g/cm³ (triclinic, calculated from X-ray cell).", "Measured: volume 36.84 Å³/atom (293 K, diffraction)."], "structure": {"cell": {"a": 9.609, "b": 9.543, "c": 13.946, "alpha": 84.17, "beta": 81.87, "gamma": 65.58}, "sites": [["Cs", "1a", 0, 0, 0], ["Cs", "2i", 0.0081, 0.6287, 0.6419], ["Cs", "2i", 0.1949, 0.5749, 0.9152], ["Cs", "2i", 0.2363, 0.1875, 0.5875], ["Cs", "2i", 0.3456, 0.0788, 0.8845], ["Cs", "2i", 0.4099, 0.3503, 0.1683], ["Cs", "2i", 0.4229, 0.7298, 0.5742], ["Nb", "2i", 0.129, 0.7601, 0.2262], ["In", "2i", 0.1204, 0.9491, 0.4134], ["In", "2i", 0.2269, 0.0666, 0.1715], ["In", "2i", 0.4798, 0.6957, 0.2935], ["As", "2i", 0.0053, 0.6285, 0.1587], ["As", "2i", 0.0492, 0.9605, 0.7448], ["As", "2i", 0.2224, 0.6335, 0.3859], ["As", "2i", 0.3788, 0.0157, 0.3409], ["As", "2i", 0.3584, 0.7568, 0.1113]], "relaxed_in": "r²SCAN+rVV10", "before_relaxation": {"source": "a measured one from the Crystallography Open Database", "space_group": "P-1", "cell": {"a": 9.556, "b": 9.629, "c": 13.907, "alpha": 83.79, "beta": 80.3, "gamma": 64.98}, "sites": [["Cs", "1a", 0, 0, 0], ["Cs", "2i", 0.0099, 0.6282, 0.6441], ["Cs", "2i", 0.1944, 0.5756, 0.9149], ["Cs", "2i", 0.2446, 0.1911, 0.5896], ["Cs", "2i", 0.3502, 0.0766, 0.8824], ["Cs", "2i", 0.4027, 0.352, 0.1697], ["Cs", "2i", 0.4155, 0.7233, 0.5723], ["Nb", "2i", 0.1211, 0.7613, 0.2263], ["In", "2i", 0.0997, 0.9461, 0.4098], ["In", "2i", 0.2204, 0.0611, 0.1725], ["In", "2i", 0.4704, 0.6925, 0.2923], ["As", "2i", 0.0009, 0.6319, 0.1595], ["As", "2i", 0.0649, 0.9572, 0.7455], ["As", "2i", 0.2097, 0.6344, 0.3884], ["As", "2i", 0.353, 0.0082, 0.3514], ["As", "2i", 0.3582, 0.7549, 0.1094]]}}, "notes_on_the_results": {"notes": ["Through its 4 As, Nb shares edges with 3 In. Through its 3 As, each In shares edges with 1 Nb and 2 In. That count leaves out Cs.", "The relaxed crystal is itself among the listed phases, one from the Materials Project, and the Materials Project or the COD lists a sample in its space group.", "The magnetic order is undecided, since a rougher run with opposed spins, which are slight within the atomic spheres, ended near or below parallel spins and wasn't followed up.", "The band gap runs from the top of the valence bands at a point near k = (0.17, 0.25, 0.03) in the majority spin to the bottom of the conduction bands at the zone-boundary point k = (0, 0, 0.5) in the other. At their nearest, the two edges' k-points lie 0.28 Å⁻¹ apart. The least direct gap within one spin lies at a point near k = (0.24, 0.09, 0.19). Here k is in the reciprocal axes of the conventional cell.", "In r²SCAN+rVV10, a gap as narrow as this crystal's is often half the real one, or less."]}, "run_times": {"relaxation_and_ground_state": ["The learned potential PET-MAD, first guess at the structure, which DFT may not use (31 atoms): 11 s on 4 vCPUs (Intel Xeon).", "r²SCAN+rVV10 single point, 5 runs (31 atoms): from 33 s (12 k-points, spin-polarised, light settings) to 87 s (12 k-points, spin-polarised) on 4 vCPUs (Intel Xeon), summing to 4.7 min.", "r²SCAN+rVV10 single point, 15 runs: from 7 s (31 atoms, 12 k-points, light settings) to 79 s (62 atoms, 9 k-points, spin-polarised, light settings) on 16 vCPUs, summing to 10 min.", "r²SCAN+rVV10 relaxation, 8 runs (31 atoms): from 53 s (18 k-points, 7 steps) to 2.6 min (48 k-points, 12 steps) on 16 vCPUs, summing to 12 min.", "r²SCAN+rVV10 single point with band energies, 3 runs (31 atoms, 48 k-points, spin-polarised): from 87 s (bands at 54 k-points) to 3.2 min (bands at 88 k-points) on 16 vCPUs, summing to 6.2 min.", "Together these used 7.8 vCPU-hours."]}}